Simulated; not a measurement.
{"formula": "TaFeRhAl", "space_group": "F-43m", "property": "altermagnetism and spin splitting", "method": {"name": "r²SCAN", "program": "dft", "known_error": "Its classing of a given order agreed with a second analysis for all 137 antiferromagnets in our tests, so it is as sure as the calculated order and structure."}, "notes": ["The values leave out spin–orbit coupling.", "The remaining notes are on the crystal's structure and ground state.", "r²SCAN puts the magnetic metals Cr, Fe and Co too low in energy beside many of their compounds, so one that has been made can seem unstable, most of all where that element is among its competing phases.", "r²SCAN can give a metal moments that are too large, or that the real one lacks, and can choose the wrong order."], "caution": "The crystal's structure or ground state is in some doubt; see the notes after the results.", "structure": {"cell": {"a": 6.084}, "sites": [["Ta", "4a", 0, 0, 0], ["Fe", "4c", 0.25, 0.25, 0.25], ["Rh", "4d", 0.75, 0.75, 0.75], ["Al", "4b", 0.5, 0.5, 0.5]], "relaxed_in": "r²SCAN", "starting_structure": "a calculated one from the Open Quantum Materials Database"}, "values": {"is_altermagnet": false, "largest_spin_moment_within_a_sphere_μB": 1.81}, "ground_state": {"method": "r²SCAN", "program": "dft", "energy_above_hull_meV_per_atom": 71, "magnetic_order": "antiferromagnetic"}, "notes_on_the_results": {"notes": ["In the calculated order, spins are opposed in 2/3 of the Fe–Fe pairs at 4.30 Å and in none at 6.08 Å. The real crystal's pattern can be another.", "It isn't an altermagnet, since a translation takes one spin's atoms to the other's, which makes the two spins' bands the same at every k-point. None of the orders that were searched is one.", "The remaining notes are on the crystal's structure and ground state.", "In its magnetic order, a distortion strains the crystal by up to 0.2%, which is averaged out in the structure that is given."]}}